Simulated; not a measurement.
{"formula": "Ba2PF", "space_group": "P3m1", "property": "band gap under pressure", "method": {"name": "r²SCAN+rVV10, from cells of slightly less and more volume with the shape and atoms relaxed, at 0 K", "program": "dft", "known_error": "In our tests of r²SCAN on nine mostly stiff crystals without moments, the gap's dE/d ln V was on average 1.0 eV from the measured one and its dE/dP 7 meV per GPa, though a soft crystal's error per GPa can be many times that."}, "notes": ["The remaining notes are on the crystal's structure and ground state.", "The gap in r²SCAN+rVV10 is typically 20 to 30% too narrow, by our tests."], "caution": "Some of these results are doubtful; see the notes after them.", "structure": {"cell": {"a": 4.583, "c": 7.153}, "sites": [["Ba", "1a", 0, 0, 0], ["Ba", "1b", "1/3", "2/3", 0.4779], ["P", "1c", "2/3", "1/3", 0.217], ["F", "1a", 0, 0, 0.6343]], "relaxed_in": "r²SCAN+rVV10", "starting_structure": "a calculated one from the Alexandria database"}, "values": {"gap_slope_with_pressure_meV_per_GPa": 23.5, "gap_slope_with_log_volume_eV": -0.72, "least_direct_gap_slope_with_log_volume_eV": -0.81, "hydrostatic_bulk_modulus_GPa": 30.6}, "ground_state": {"method": "r²SCAN+rVV10", "program": "dft", "energy_above_hull_meV_per_atom": 118, "band_gap_eV": 1.29, "magnetic_order": "none"}, "notes_on_the_results": {"notes": ["With 2% less and more volume (steps of 0.02 in ln V), and the shape and atoms relaxed, the pressure changes by +0.64 and −0.59 GPa, which is a bulk modulus of 30.6 GPa. Each 1% of volume changes a by 0.33% and c by 0.34%.", "The r²SCAN+rVV10 gap changes by +16 meV when squeezed and by −13 meV when stretched, so dE/d ln V is −0.72 eV and dE/dP is 23.5 meV per GPa.", "The least direct gap changes by +18 meV when squeezed and by −14 meV when stretched, so its dE/d ln V is −0.81 eV and its dE/dP is 26.5 meV per GPa.", "A slope of under 1 eV in the volume is within the method's error, so even its sign is unsure."]}, "run_times": {"this_property": ["r²SCAN+rVV10 relaxation in a fixed cell, 5 runs (4 atoms, 384 k-points): from 14 s (2 steps) to 22 s (4 steps) on 4 vCPUs (AMD EPYC), summing to 90 s.", "r²SCAN+rVV10 single point with band energies, 3 runs (4 atoms, 100 k-points, bands at 46 k-points): 10 s each on 4 vCPUs (AMD EPYC), summing to 30 s.", "Together these used 8.0 vCPU-minutes."]}}